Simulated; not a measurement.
{"subject": "A step of wet etching: the Si–N bond of Si(NH₂)₃–NHCH₃, attacked in water by HF, with 3 further water molecules", "context": "The cluster is a free molecule that stands for one site of SiCN, with no lattice to hold it. The etchant is met in dilute HF. Clusters and etchants are crossed systematically, so this needn't be a workable etch, and one step's rate isn't a film's etch rate.", "cluster_smiles": "C[NH:2][Si:1](N)(N)N", "etchant_smiles": "[FH:3]", "numbered_atoms": "1 is the centre, 2 leaves it, and 3 or an atom like it attacks. Protons on N, O, S and halogens are free to move, so the names are of the starting forms.", "total_charge": 0, "method": {"search": "A learned potential (OrbMol-v2), with a correction for the solvent that we fitted to DFT, searched at random for the complexes, intermediates and saddles, with protons passing directly or by way of the other molecules. It kept only paths on which the named etchant breaks the named bond, though a water may bind the centre too, and which leave the cluster's other bonds whole. So an attack by another of the molecules, on another bond or on a capping group may be faster. Most of that search ran on a quicker network that we taught to copy the potential, which then refined the lowest. All structures are closed shells, so no path by way of radicals, or of the solid's own electrons and holes, was searched.", "structures_and_vibrations": "B3LYP-D4 in PySCF, in a C-PCM continuum of water with SMD's radii (but at least 2 Å for metals), then converged the lowest candidates, followed each saddle downhill to both its ends by relaxations in short steps, and gave the vibrations, by differences of its forces. Its basis is def2-SVP on H to F, and def2-TZVP on heavier atoms without the main groups' f functions, with diffuse functions on N, chalcogens and halogens. Every structure, vibration and energy here is from DFT or beyond. ", "energies": "Final energies are single points by PySCF, in the def2-TZVPD basis with density fitting, in SMD's continuum of water at 25 °C, with SMD18's radii for Br and I and at least 2 Å for each metal. Elements past Kr have def2's scalar-relativistic core potentials, and there is no other relativity, no spin–orbit coupling and no counterpoise correction. The second continuum is C-PCM, with 1.2 times the van der Waals radii (1.32 Å for H, and at least 2.4 Å for metals) and no surface tensions. The values in a vacuum are on the same structures. There most ions with two or more negative charges don't bind their last electrons, which only the basis holds in. CCSD(T) is a composite estimate of its basis limit in a vacuum, with ωB97M-V's solvation energy added: Hartree–Fock in quadruple zeta, MP2's correlation extrapolated from triple and quadruple zeta (both by PySCF), and Psi4's DLPNO-CCSD(T) less its local MP2 in triple zeta, with its normal cut-offs, but for a tight one on pairs and looser ones on triples. The bases are jun-cc-pV(n+d)Z for H, B to F and Al to Cl, cc-pwCVnZ for the d block, and aug-cc-pwCVnZ less its highest diffuse shell for the heavier p block, with core potentials from Cu on. The d block's outer cores and the heavier p block's d shells are correlated, and other cores are frozen. On 14 small reactions of ours, the local approximation was 0.014 eV (0.6% of their mean size) from canonical CCSD(T) on average, and at most 0.04 eV (3%), and bound every complex a little too weakly.", "charges_and_bond_orders": "Charges, Wiberg's bond orders (both in intrinsic atomic orbitals) and frontier levels are ωB97M-V's in SMD. Atoms are numbered by their lines in that point's own structure, and angles are in degrees.", "free_energies": "A free energy adds to each method's energy the zero-point and thermal terms of a rigid rotor and harmonic oscillator, with Grimme's free-rotor entropy for soft modes, at 1 mol/L. Each state is the lowest arrangement that was found for it, with no symmetry number or entropy of conformers, so values are for one bond. Changes of conformer and of hydrogen bonds, the moves of protons away from an intermediate's centre or within the reactants' and products' complexes, and a metal's uptake of water are all taken to be fast.", "barriers_and_rates": "The barrier is the largest rise in free energy along the path, from the separate reactants, their complex, or any intermediate that is reached before that rise's top. B3LYP-D4, with estimated thermal terms, judges which minima off the path are so reached. But where such a minimum seemed deep enough to raise the barrier, and its way in lay within about 30 kJ/mol of that top, ωB97M-V at 25 °C settles it for all methods. Every method's barrier is along the path that is lowest by ωB97M-V, which needn't be its own lowest. Rates are Eyring's, with no tunnelling or recrossing. The continuum is that of pure water at 25 °C at every temperature, which is a rough stand-in for a hot or concentrated bath, and its own entropy is counted in the energy. Bringing molecules together costs a gas's entropy here, so a barrier from the separate reactants probably grows too fast with temperature, by roughly 15 kJ/mol in 100 K, and these rates give no reliable activation energy."}, "known_errors": "These calculations missed their check against measurements, in every method. On 31 measured rates of molecules in water, ωB97M-V's barriers are 13 kJ/mol (17%) off on average, which is over a hundredfold in rate. It orders 49 of 53 clearly different pairs of molecules' rates rightly, but its differences are about as far off as the measured ones are large. Against 19 etch rates of Si, Ge and their compounds, each taken as one site's barrier, it's 27 kJ/mol (30%) off, and orders only 16 of 21 clear pairs rightly, so it doesn't predict selectivities. Its 22 activation energies are 30 kJ/mol (51%) too low on average. No molecule tested an oxidation, fluoride's attack on Si, or any bond of Si or Ge but Si–O, and nothing tested HfO₂, ZrO₂, a low-k film or any III–V compound but AlN. For Si–N bonds, ωB97M-V's barriers are 38 kJ/mol (40%) too low on average against six etch rates of silicon nitride, and they wrongly make it faster than silica in dilute HF. In our own tests, three new searches in place of the one, with an earlier and less thorough way of following them up, moved 102 barriers by 4 kJ/mol (6%) on average, 13 of them by over 10, and by at most 26. Converging and vibrating the structures again in a triple-zeta basis on every atom moved 21 smaller cases' barriers by 1.2 kJ/mol (1.4%) on average, and by at most 4. The forces leave out the grid's response. Adding it, on a finer grid, moved 34 structures' free energies by 0.3 kJ/mol on average (0.4% of a typical barrier), and by at most 3.", "separate_reactants": {"about": "The zero of every level is the cluster alone at 1 mol/L, and the etchant together with its waters at 1 mol/L, each in the continuum.", "cluster": {"centre": "Si3", "centre's_charge": 1.72, "centre's_neighbours": [{"atoms": "Si3–N2", "group": "NH(C), which leaves", "length_ang": 1.722, "bond_order": 0.78, "charge": -0.88, "hydrogen_bonds_accepted": 0}, {"atoms": "Si3–N4", "group": "NH₂", "length_ang": 1.725, "bond_order": 0.8, "charge": -1.06, "hydrogen_bonds_accepted": 0, "angle_from_the_leaving_atom": 103}, {"atoms": "Si3–N5", "group": "NH₂", "length_ang": 1.723, "bond_order": 0.8, "charge": -1.06, "hydrogen_bonds_accepted": 0, "angle_from_the_leaving_atom": 105}, {"atoms": "Si3–N6", "group": "NH₂", "length_ang": 1.726, "bond_order": 0.79, "charge": -1.06, "hydrogen_bonds_accepted": 0, "angle_from_the_leaving_atom": 122}], "highest_filled_eV": -8.701, "lowest_empty_eV": 0.886}, "etchant_with_its_waters": {"molecules": "HF + 3 H₂O", "highest_filled_eV": -11.694}}, "mechanism": "associative: the centre takes a new group, and the bond breaks afterwards", "lowest_path_found": [{"point": "the reactants' complex", "molecules": "SiCH₁₁N₄⁺ + F⁻ + 3 H₂O", "free_energy_at_25_C_kJ_per_mol": {"ωB97M-V": -13.1, "PBE0-D3(BJ)": -18.2, "r²SCAN-D4": -19.4, "LC-ωPBE-D3(BJ)": -18.4, "CCSD(T)": -8.7, "ωB97M-V in C-PCM": -2.8}, "energy_without_thermal_terms_by_ωB97M-V_kJ_per_mol": -73.3, "centre": "Si3", "centre's_charge": 1.76, "centre's_neighbours": [{"atoms": "Si3–N2", "group": "NH₂(C), which leaves", "length_ang": 1.834, "bond_order": 0.56, "charge": -0.67, "hydrogen_bonds_accepted": 0}, {"atoms": "Si3–N4", "group": "NH₂", "length_ang": 1.719, "bond_order": 0.8, "charge": -1.02, "hydrogen_bonds_accepted": 1, "angle_from_the_leaving_atom": 100}, {"atoms": "Si3–N5", "group": "NH₂", "length_ang": 1.687, "bond_order": 0.89, "charge": -1.04, "hydrogen_bonds_accepted": 0, "angle_from_the_leaving_atom": 114}, {"atoms": "Si3–N6", "group": "NH₂", "length_ang": 1.698, "bond_order": 0.86, "charge": -1.04, "hydrogen_bonds_accepted": 0, "angle_from_the_leaving_atom": 103}]}, {"point": "saddle 1", "what": "Between the two ends of its descents, Si3–F7 forms.", "unstable_mode_per_cm": "161i", "that_mode_mostly_changes": ["Si3–F7"], "free_energy_at_25_C_kJ_per_mol": {"ωB97M-V": 0.4, "PBE0-D3(BJ)": 5.8, "r²SCAN-D4": -1.0, "LC-ωPBE-D3(BJ)": -0.3, "CCSD(T)": 4.7, "ωB97M-V in C-PCM": 18.1}, "energy_without_thermal_terms_by_ωB97M-V_kJ_per_mol": -64.2, "centre": "Si3", "centre's_charge": 1.74, "centre's_neighbours": [{"atoms": "Si3–N2", "group": "NH₂(C), which leaves", "length_ang": 1.88, "bond_order": 0.49, "charge": -0.62, "hydrogen_bonds_accepted": 0}, {"atoms": "Si3–N4", "group": "NH₂", "length_ang": 1.726, "bond_order": 0.8, "charge": -1.0, "hydrogen_bonds_accepted": 1, "angle_from_the_leaving_atom": 106}, {"atoms": "Si3–N5", "group": "NH₂", "length_ang": 1.728, "bond_order": 0.8, "charge": -1.06, "hydrogen_bonds_accepted": 0, "angle_from_the_leaving_atom": 102}, {"atoms": "Si3–N6", "group": "NH₂", "length_ang": 1.693, "bond_order": 0.88, "charge": -1.03, "hydrogen_bonds_accepted": 0, "angle_from_the_leaving_atom": 111}, {"atoms": "Si3–F7", "group": "F", "length_ang": 2.31, "bond_order": 0.17, "charge": -0.69, "hydrogen_bonds_accepted": 2, "angle_from_the_leaving_atom": 76}], "other_imaginary_modes_counted_as_real_per_cm": ["35i"]}, {"point": "intermediate 1", "what": "an adduct", "molecules": "SiCH₁₁N₄F + 3 H₂O", "free_energy_at_25_C_kJ_per_mol": {"ωB97M-V": -53.7, "PBE0-D3(BJ)": -54.6, "r²SCAN-D4": -59.2, "LC-ωPBE-D3(BJ)": -56.9, "CCSD(T)": -55.7, "ωB97M-V in C-PCM": -39.5}, "energy_without_thermal_terms_by_ωB97M-V_kJ_per_mol": -127.1, "centre": "Si3", "centre's_charge": 1.77, "centre's_neighbours": [{"atoms": "Si3–N2", "group": "NH₂(C), which leaves", "length_ang": 2.044, "bond_order": 0.39, "charge": -0.62, "hydrogen_bonds_accepted": 0}, {"atoms": "Si3–N4", "group": "NH₂", "length_ang": 1.749, "bond_order": 0.76, "charge": -1.0, "hydrogen_bonds_accepted": 1, "angle_from_the_leaving_atom": 89}, {"atoms": "Si3–N5", "group": "NH₂", "length_ang": 1.755, "bond_order": 0.74, "charge": -1.01, "hydrogen_bonds_accepted": 1, "angle_from_the_leaving_atom": 87}, {"atoms": "Si3–N6", "group": "NH₂", "length_ang": 1.756, "bond_order": 0.73, "charge": -1.0, "hydrogen_bonds_accepted": 1, "angle_from_the_leaving_atom": 88}, {"atoms": "Si3–F7", "group": "F", "length_ang": 1.714, "bond_order": 0.49, "charge": -0.66, "hydrogen_bonds_accepted": 0, "angle_from_the_leaving_atom": 179}]}, {"point": "saddle 2", "what": "Between the two ends of its descents, Si3–N2 breaks.", "unstable_mode_per_cm": "36i", "that_mode_mostly_changes": ["N2–Si3"], "free_energy_at_25_C_kJ_per_mol": {"ωB97M-V": -30.9, "PBE0-D3(BJ)": -28.4, "r²SCAN-D4": -34.4, "LC-ωPBE-D3(BJ)": -25.6, "CCSD(T)": -29.1, "ωB97M-V in C-PCM": -23.7}, "energy_without_thermal_terms_by_ωB97M-V_kJ_per_mol": -96.2, "centre": "Si3", "centre's_charge": 1.83, "centre's_neighbours": [{"atoms": "Si3–N2", "group": "NH₂(C), which leaves", "length_ang": 2.888, "bond_order": 0.09, "charge": -0.68, "hydrogen_bonds_accepted": 0}, {"atoms": "Si3–N4", "group": "NH₂", "length_ang": 1.722, "bond_order": 0.79, "charge": -1.0, "hydrogen_bonds_accepted": 1, "angle_from_the_leaving_atom": 75}, {"atoms": "Si3–N5", "group": "NH₂", "length_ang": 1.719, "bond_order": 0.8, "charge": -1.01, "hydrogen_bonds_accepted": 1, "angle_from_the_leaving_atom": 75}, {"atoms": "Si3–N6", "group": "NH₂", "length_ang": 1.729, "bond_order": 0.79, "charge": -1.02, "hydrogen_bonds_accepted": 1, "angle_from_the_leaving_atom": 176}, {"atoms": "Si3–F7", "group": "F", "length_ang": 1.635, "bond_order": 0.6, "charge": -0.59, "hydrogen_bonds_accepted": 0, "angle_from_the_leaving_atom": 75}], "other_imaginary_modes_counted_as_real_per_cm": ["18i"]}, {"point": "the products' complex", "molecules": "SiH₈N₃OF + CH₅N + 2 H₂O", "free_energy_at_25_C_kJ_per_mol": {"ωB97M-V": -97.9, "PBE0-D3(BJ)": -95.2, "r²SCAN-D4": -107.0, "LC-ωPBE-D3(BJ)": -96.6, "CCSD(T)": -97.9, "ωB97M-V in C-PCM": -91.3}, "energy_without_thermal_terms_by_ωB97M-V_kJ_per_mol": -170.7, "centre": "Si3", "centre's_charge": 1.81, "centre's_neighbours": [{"atoms": "Si3–N2", "group": "NH₂(C), which leaves", "length_ang": 3.796, "bond_order": 0, "charge": -0.66, "hydrogen_bonds_accepted": 1}, {"atoms": "Si3–N4", "group": "NH₃", "length_ang": 2.026, "bond_order": 0.39, "charge": -0.77, "hydrogen_bonds_accepted": 0}, {"atoms": "Si3–N5", "group": "NH₂", "length_ang": 1.762, "bond_order": 0.71, "charge": -1.01, "hydrogen_bonds_accepted": 1}, {"atoms": "Si3–N6", "group": "NH₂", "length_ang": 1.722, "bond_order": 0.81, "charge": -1.05, "hydrogen_bonds_accepted": 0}, {"atoms": "Si3–F7", "group": "F", "length_ang": 1.713, "bond_order": 0.49, "charge": -0.66, "hydrogen_bonds_accepted": 0}, {"atoms": "Si3–O9", "group": "OH", "length_ang": 1.672, "bond_order": 0.7, "charge": -0.93, "hydrogen_bonds_accepted": 1}]}], "barrier": {"at_25_C_kJ_per_mol": {"ωB97M-V": 22.8, "PBE0-D3(BJ)": 26.2, "r²SCAN-D4": 24.8, "LC-ωPBE-D3(BJ)": 31.3, "CCSD(T)": 26.7, "ωB97M-V in C-PCM": 20.9}, "range_over_the_methods_kJ_per_mol": 10.4, "that_range_as_percent_of_ωB97M-V's_barrier": 46, "by_ωB97M-V_it_runs": "from intermediate 1 to saddle 2", "its_parts_by_ωB97M-V_kJ_per_mol": {"energy_in_a_vacuum": -24.3, "the_continuum": 55.2, "zero_point_energy": -6.9, "thermal_enthalpy": 0.2, "minus_T_times_entropy": -1.3}, "the_same_rise_by_the_structures'_B3LYP-D4_kJ_per_mol": 19.1}, "rates": [{"celsius": 25, "barrier_by_ωB97M-V_kJ_per_mol": 22.8, "log10_of_the_rate_per_second_with_1_mol_per_L_of_etchant": {"ωB97M-V": 8.8, "PBE0-D3(BJ)": 8.2, "r²SCAN-D4": 8.4, "LC-ωPBE-D3(BJ)": 7.3, "CCSD(T)": 8.1, "ωB97M-V in C-PCM": 9.1}}, {"celsius": 80, "barrier_by_ωB97M-V_kJ_per_mol": 22.6, "log10_of_the_rate_per_second_with_1_mol_per_L_of_etchant": {"ωB97M-V": 9.5, "PBE0-D3(BJ)": 9.0, "r²SCAN-D4": 9.2, "LC-ωPBE-D3(BJ)": 8.3, "CCSD(T)": 9.0, "ωB97M-V in C-PCM": 8.8}}], "other_minima": [{"point": "intermediate 2", "what": "an adduct", "molecules": "SiCH₁₁N₄F + 3 H₂O", "free_energy_at_25_C_kJ_per_mol": {"ωB97M-V": -44.0, "PBE0-D3(BJ)": -45.2, "r²SCAN-D4": -51.9, "LC-ωPBE-D3(BJ)": -44.2, "CCSD(T)": -43.6, "ωB97M-V in C-PCM": -39.6}, "energy_without_thermal_terms_by_ωB97M-V_kJ_per_mol": -114.3, "centre": "Si3", "centre's_charge": 1.76, "centre's_neighbours": [{"atoms": "Si3–N2", "group": "NH(C), which leaves", "length_ang": 1.773, "bond_order": 0.69, "charge": -0.84, "hydrogen_bonds_accepted": 1}, {"atoms": "Si3–N4", "group": "NH₂", "length_ang": 1.761, "bond_order": 0.73, "charge": -1.0, "hydrogen_bonds_accepted": 1, "angle_from_the_leaving_atom": 117}, {"atoms": "Si3–N5", "group": "NH₂", "length_ang": 1.726, "bond_order": 0.81, "charge": -1.05, "hydrogen_bonds_accepted": 0, "angle_from_the_leaving_atom": 120}, {"atoms": "Si3–N6", "group": "NH₃", "length_ang": 2.029, "bond_order": 0.4, "charge": -0.78, "hydrogen_bonds_accepted": 0, "angle_from_the_leaving_atom": 89}, {"atoms": "Si3–F7", "group": "F", "length_ang": 1.714, "bond_order": 0.48, "charge": -0.66, "hydrogen_bonds_accepted": 0, "angle_from_the_leaving_atom": 92}]}], "net_reaction": {"about": "That bond's reaction with the neutral reagent, between separate molecules in the continuum with no explicit water, each at 1 mol/L but for water, which is pure. Against eight measured equilibria, ωB97M-V's net reactions are 28 kJ/mol (109%) too favourable for the four in which HF replaces a borate's OH, and 6 (47%) off on average for the rest. Against the NBS tables (Wagman et al., J. Phys. Chem. Ref. Data 11, Suppl. 2, 1982), ωB97M-V in SMD hydrates a lone HF 14 kJ/mol (43%) too weakly, and a water 4 kJ/mol (16%) too strongly, which by itself makes the side with HF too high.", "smiles": "CN[Si](N)(N)N + F >> CN + N[Si](N)(N)F", "free_energy_at_25_C_kJ_per_mol": {"ωB97M-V": -103.1, "PBE0-D3(BJ)": -98.7, "r²SCAN-D4": -106.6, "LC-ωPBE-D3(BJ)": -99.7, "CCSD(T)": -100.8, "ωB97M-V in C-PCM": -98.2}, "energy_without_thermal_terms_by_ωB97M-V_kJ_per_mol": -96.4}, "other_saddles_or_held_points": {"about": "These are the structures' own B3LYP-D4 energies, with no thermal terms, above the reactants' complex. None is on the paths above.", "list": [{"between": ["intermediate 1", "an adduct"], "is_a_saddle": true, "energy_kJ_per_mol": -4.0, "changing_bonds_ang": ["N–H 1.20", "O–H 1.34"]}, {"between": ["intermediate 2", "an adduct"], "is_a_saddle": true, "energy_kJ_per_mol": 6.9, "changing_bonds_ang": ["N–H 1.26", "O–H 1.25"]}, {"between": ["the reactants' complex", "intermediate 2"], "is_a_saddle": true, "energy_kJ_per_mol": 40.2, "changing_bonds_ang": ["Si–F 2.31"]}]}, "starts_in_the_search": 8579, "series": ["Si(NH₂)₃ bound to N, in which what changes is the group that leaves", "Si(NH₂)₃–NHCH₃ with each etchant"], "structures_ang": {"the separate cluster": ["C -0.129 0.070 -2.218", "N -0.787 -0.070 -0.924", "Si -0.016 -0.029 0.616", "N -1.343 -0.148 1.712", "N 1.010 1.353 0.548", "N 1.052 -1.277 1.146", "H -0.829 0.451 -2.980", "H 0.296 -0.878 -2.601", "H 0.699 0.791 -2.144", "H -1.630 -0.639 -0.977", "H -1.158 -0.276 2.704", "H -2.163 0.440 1.578", "H 1.666 1.537 1.304", "H 0.668 2.224 0.150", "H 0.682 -2.203 1.347", "H 1.982 -1.349 0.738"], "the reactants' complex": ["C 0.036 -2.264 0.386", "N 0.079 -0.811 0.065", "Si -1.347 -0.100 -0.844", "N -0.794 1.513 -1.062", "N -2.773 -0.021 0.054", "N -1.573 -1.204 -2.114", "F 0.648 0.438 2.352", "O -0.599 2.645 1.633", "O 2.602 -0.030 -1.066", "O 2.986 0.999 1.433", "H -0.887 -2.490 0.935", "H 0.065 -2.854 -0.537", "H 0.902 -2.517 1.011", "H 0.219 -0.283 0.975", "H -1.425 2.149 -1.551", "H 0.154 1.653 -1.414", "H -2.942 0.705 0.745", "H -3.396 -0.817 0.163", "H -2.387 -1.128 -2.720", "H -0.783 -1.610 -2.613", "H 0.960 -0.606 -0.459", "H -0.127 1.858 2.008", "H -0.712 2.382 0.693", "H 2.827 0.385 -0.193", "H 2.520 0.713 -1.684", "H 3.647 0.523 1.956", "H 2.100 0.773 1.849"], "saddle 1": ["C -0.024 -1.675 -1.664", "N -0.078 -0.993 -0.343", "Si -0.844 0.724 -0.324", "N -0.971 1.175 1.337", "N -2.496 0.385 -0.704", "N -0.341 1.616 -1.672", "F 1.374 1.077 0.215", "O 3.152 0.526 -1.622", "O -0.550 -1.061 3.011", "O 2.147 -0.292 2.371", "H 0.380 -2.687 -1.537", "H 0.619 -1.098 -2.337", "H -1.036 -1.731 -2.083", "H -0.604 -1.582 0.314", "H -1.854 1.615 1.598", "H -0.190 1.699 1.725", "H -2.756 0.100 -1.645", "H -3.086 -0.084 -0.021", "H -1.016 1.988 -2.333", "H 0.593 1.992 -1.780", "H 0.871 -0.926 0.042", "H 2.467 0.733 -0.932", "H 2.686 -0.027 -2.267", "H -0.805 -0.272 2.461", "H -0.825 -0.839 3.913", "H 1.283 -0.625 2.690", "H 1.906 0.262 1.588"], "intermediate 1": ["C -1.921 -0.723 -0.695", "N -0.765 -1.305 0.028", "Si 0.673 -0.071 0.793", "N -0.553 0.657 1.806", "N 1.545 -1.517 1.272", "N 0.936 0.533 -0.835", "F 1.882 0.969 1.420", "O -1.824 2.945 0.685", "O 2.997 -2.405 -0.976", "O -0.568 2.667 -1.808", "H -2.612 -1.515 -1.018", "H -2.454 -0.027 -0.037", "H -1.565 -0.177 -1.576", "H -0.297 -1.975 -0.592", "H -0.190 1.114 2.641", "H -1.371 0.108 2.065", "H 2.261 -1.369 1.983", "H 1.022 -2.358 1.514", "H 0.775 -0.112 -1.607", "H 1.857 0.951 -0.964", "H -1.162 2.283 -2.471", "H -1.387 2.145 1.078", "H -1.469 2.956 -0.230", "H 2.884 -1.713 -1.645", "H -1.123 -1.878 0.800", "H 2.487 -2.070 -0.187", "H -0.055 1.886 -1.444"], "saddle 2": ["C -2.443 0.698 -2.133", "N -0.991 0.519 -2.073", "Si 0.037 -1.298 -0.076", "N -1.047 -0.267 0.777", "N 1.431 -0.632 -0.830", "N 0.715 -2.302 1.158", "F -0.811 -2.230 -1.118", "O -0.258 2.421 1.095", "O 2.190 -0.462 2.860", "O 2.369 1.521 0.813", "H -2.792 1.217 -1.226", "H -2.938 -0.285 -2.166", "H -2.792 1.284 -3.004", "H -0.528 1.428 -2.011", "H -1.921 -0.032 0.312", "H -1.248 -0.559 1.734", "H 1.344 -0.251 -1.768", "H 2.270 -1.213 -0.778", "H 1.454 -2.951 0.882", "H 0.065 -2.793 1.771", "H 1.523 1.995 0.978", "H -0.530 2.669 1.992", "H -0.533 1.468 0.999", "H 1.684 -1.121 2.327", "H -0.659 0.091 -2.939", "H 2.320 0.283 2.234", "H 2.090 0.804 0.190"], "the products' complex": ["C -0.576 1.193 -2.747", "N -1.529 1.695 -1.749", "Si -0.718 -0.816 0.980", "N 0.600 -0.423 2.467", "N 0.521 -1.837 0.252", "N -1.814 -1.385 2.180", "F -1.819 -1.155 -0.289", "O 2.438 -0.441 -1.214", "O -0.613 0.814 0.627", "O 1.891 1.903 0.234", "H -0.527 0.096 -2.686", "H -0.833 1.471 -3.785", "H 0.427 1.585 -2.524", "H -1.582 2.715 -1.788", "H -2.471 1.353 -1.952", "H 1.478 -0.050 2.095", "H 0.159 -2.515 -0.417", "H 0.974 1.600 0.436", "H 0.235 0.289 3.106", "H -1.680 -1.305 3.182", "H 2.237 1.158 -0.303", "H 3.268 -0.901 -1.020", "H -2.762 -1.657 1.938", "H 1.154 -2.327 0.884", "H -1.034 1.121 -0.247", "H 1.738 -0.944 -0.700", "H 0.840 -1.238 3.039"], "intermediate 2": ["C 1.758 0.913 -1.691", "N 0.909 0.461 -0.577", "Si -0.217 -0.885 -0.829", "N -1.803 -0.743 -0.079", "N 0.313 -2.323 -1.622", "N 0.414 -1.687 0.924", "F -0.801 -0.210 -2.293", "O -0.021 0.225 3.185", "O -0.249 2.875 0.037", "O -1.955 1.429 1.669", "H 1.138 1.295 -2.513", "H 2.402 0.113 -2.100", "H 2.412 1.733 -1.355", "H 1.493 0.352 0.251", "H 0.128 1.969 -0.207", "H -2.569 -0.613 -0.739", "H 0.883 -3.047 -1.195", "H 0.292 -2.400 -2.634", "H -0.095 -2.543 1.162", "H 1.405 -1.944 0.894", "H 0.299 -1.043 1.726", "H -0.718 0.734 2.696", "H 0.721 0.842 3.275", "H -0.666 3.202 -0.774", "H -2.077 -1.467 0.585", "H -1.952 0.657 1.032", "H -1.443 2.106 1.171"]}, "run_times": ["search by a learned potential (OrbMol-v2) plus a model of solvation (27 atoms): 595 s on 32 vCPUs (AMD EPYC).", "convergence of saddles, with the descents to their ends, by B3LYP-D4 in C-PCM water, in PySCF, 5 runs (27 atoms): 328 to 683 s each on 8 vCPUs (AMD EPYC).", "relaxation of the lowest candidates by B3LYP-D4 in C-PCM water, in PySCF, 4 runs (27 atoms): 304 to 376 s each on 8 vCPUs (AMD EPYC).", "vibrations by B3LYP-D4 in C-PCM water, in PySCF, 7 runs (16 to 27 atoms): 132 to 1,389 s each on 16 vCPUs (AMD EPYC, Intel Xeon).", "def2-TZVPD single points in PySCF, in four functionals in SMD water, and in ωB97M-V also in C-PCM and a vacuum, 12 runs (2 to 27 atoms): 11 to 980 s each on 4 vCPUs (AMD EPYC, Intel Xeon).", "search by a learned potential (OrbMol-v2) plus a model of solvation, 3 runs (11 to 16 atoms): 122 to 238 s each on 16 vCPUs (AMD EPYC).", "relaxation of the lowest candidates by B3LYP-D4 in C-PCM water, in PySCF, 5 runs (2 to 16 atoms): 12 to 153 s each on 4 vCPUs (AMD EPYC).", "vibrations by B3LYP-D4 in C-PCM water, in PySCF, 4 runs (2 to 11 atoms): 7 to 154 s each on 4 vCPUs (AMD EPYC).", "search by a learned potential (OrbMol-v2) plus a model of solvation, 2 runs (2 to 7 atoms): 11 to 16 s each on 4 vCPUs (AMD EPYC)."]}